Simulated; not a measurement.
{"series": "The size of Sb on a site of Ni in metals", "what_changes": "the host", "about": "These values are gathered from the members' own records, and the series may have further members that aren't given here. A pair of members is compared in the methods that have both. The methods disagree on it if two put it in opposite orders, each by more than any stated margin, and it's otherwise too close to tell if one is within that margin. Signs are counted likewise. A percentage is null where the mean size is within the margin. Agreement between methods doesn't show that they're right.", "quantities": [{"quantity": "the relaxation volume, in Å³", "methods_and_checks": ["Plane-wave PAW DFT, from supercells' stresses, with each method on its own lattice. On about 4×4×4 k-points the main method (PBEsol, or RPBE in Fe, Co and Ni) missed 63 measured volumes of solutes and vacancies in elemental metals by just over 25% of their mean size on average, with every clear sign right, which narrowly fails a mark that was set beforehand. It was worst in iron and for both vacancies that were checked, whose contractions came out about twice the measured ones. No compound was checked. The series' departures from straight lines depend on the k-mesh, and are unsure."], "members": [{"member": "B2 NiAl", "PBEsol": 16.0, "r²SCAN": 16.0, "RPBE": 17.2}, {"member": "fluorite-type NiSi2", "PBEsol": 26.6, "r²SCAN": 28.6, "RPBE": 28.5}, {"member": "orthorhombic NiSi", "PBEsol": 17.0, "r²SCAN": 18.0, "RPBE": 19.2}], "agreement": {"margin": 0.7, "all methods": {"on_each_member's_sign": {"agree": 3, "disagree": 0}, "on_each_pair's_order": {"agree": 3, "disagree": 0}}, "r²SCAN against PBEsol": {"on_each_member's_sign": {"agree": 3, "disagree": 0}, "on_each_pair's_order": {"agree": 3, "disagree": 0}, "mean_difference": 1.0, "mean_absolute_difference_as_percent_of_the_mean_size": 5.0, "mean_absolute_difference_in_changes_between_members_as_percent_of_their_mean_size": 18.9}, "RPBE against PBEsol": {"on_each_member's_sign": {"agree": 3, "disagree": 0}, "on_each_pair's_order": {"agree": 3, "disagree": 0}, "mean_difference": 1.77, "mean_absolute_difference_as_percent_of_the_mean_size": 8.9, "mean_absolute_difference_in_changes_between_members_as_percent_of_their_mean_size": 9.4}}}]}